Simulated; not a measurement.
{"film": "amorphous In–Ga–Zn oxide (In:Ga:Zn = 1:3:6)", "defect": "two H in an oxygen vacancy", "method": "Plane-wave PAW DFT in VASP 6.6.1, with the potentials In_d, Ga_d_GW, Zn, O and H, at 450 eV, in a periodic amorphous cell of about 72 metal atoms, made self-consistent at the one k-point (¼, ¼, ¼). Each run begins with a rough one in PBEsol, which in a charged cell gives a BRMIX warning, as it starts from neutral atoms. Every run is a single point at a structure that r²SCAN relaxed in our DFT code, in a cell that a learned potential had quenched. A defect's structure is a minimum from a search about one site. It needn't be the lowest there, nor its charge the stable one. The cell has one defect for about 100 O, and a uniform background cancels any charge. Its O are matched to the perfect film's by the least movement, which also names any vacant site, and a distance from the defect is from the nearest of that site and its H. r²SCAN and LAK are meta-GGAs, and HSE06 is a screened hybrid. A shift is a core electron's binding energy, as XPS sees it, less its element's mean in the perfect cell. An initial-state shift has no hole, and is that of the depth of r²SCAN's 1s level, for the metals too. A shift with the hole comes from the cost in total energy of taking an electron from one atom's O 1s, In 3d, Ga 2p or Zn 2p shell and out of the cell, while the valence electrons relax, without spin, and the atoms and the other core electrons are held. That cost less the 1s level's depth is set against its mean over eight O, or two atoms of that metal, drawn at random from the perfect cell, and the difference is added to the initial-state shift. A defect's cell is aligned with the perfect one on the levels of the half of the atoms that lie furthest from the defect. The atoms described are any hydroxyl's O, the nearest metal to any H on metal and, where electrons are trapped, the nearby metal or pair of metals whose spheres gain most s electrons in r²SCAN. Beside an H, those must also match the metals that hold the electrons in our DFT code. If that leaves no O or no metal, the most changed one is added, which is that within 4 Å whose 1s level the defect moves most, up or down. In, Ga and Zn count as bonded to O within 2.65, 2.35 and 2.5 Å, and to H within 2.45, 2.2 and 2.25, and H to O within 1.3.", "film's_making": "The film is modelled by 8 cubic, periodic and stoichiometric cells of 154 atoms, with no surface and no hydrogen of their own. A learned potential cooled each from a melt, at 10 K/ps from 1,900 to 700 K, at no pressure. r²SCAN relaxed the cells to zero pressure, though a cube keeps a shear stress of about 1 GPa, and aged them: it put a vacancy (neutral, and +2) or a proton at each O, or a hydride beside each metal atom, relaxed, undid that and relaxed again, and kept any form that was over 0.04 eV lower with no O–O or metal–metal bond. A wider search can still find lower ones. A sputtered or ALD film isn't made so, and its structure may differ.", "known_errors": "An initial-state shift can have the wrong sign beside a defect: in our first 450 or so defects, r²SCAN's hole added 0.4 to 1.0 eV at a hydroxyl, and took 0.3 to 1.0 eV from a metal with trapped electrons, 0.2 ± 0.1 from a hydride's metal and 0.1 ± 0.2 from an O beside a vacancy. Beside a charged defect that was alone, with no free carriers, the shifts would be roughly 0.2 eV higher for each positive charge and lower for each negative one, which can be 100% of them, and that isn't added. The few drawn atoms leave the zero of the shifts with a hole unsure by about 0.04 eV, or 8% of a shift of 0.5 eV. In five defects' cells, a cutoff of 600 eV or four k-points moved r²SCAN's shifts by at most 0.01 eV, or 2% of their mean size. Between gases, such shifts were within about 5% of those of PySCF with all electrons, though each metal had only two or three gases. No larger cell was tried, and no second code has repeated a film.", "lab_check": "Against hydroxyls' measured O 1s shifts in eight crystalline hydroxides and oxyhydroxides, r²SCAN's were 14% (0.16 eV) off on average, mostly too small, which passes our bar of 25%. LAK's and HSE06's were 12% off. In amorphous InGaZnO₄, ZnGa₂O₄ and ZnAl₂O₄, seven separations of O 1s from a metal's line, less the same in that metal's own oxide, were 92% (0.23 eV) off in r²SCAN, which misses that bar, though the sources themselves scatter by 0.1 to 0.3 eV. The shifts of metal–metal bonds in GaSe and InSe had the right sign and were 33% too small, but are too few for a test. No shift at a vacancy or a hydride was checked.", "series": "XPS shifts: pairs of H in oxygen vacancies in amorphous In–Ga–Zn oxide (In:Ga:Zn = 1:3:6)", "cell": {"name": "cell 3, site 120", "atoms_with_no_defect": "In7 Ga21 Zn42 O84", "side_Å": 12.53, "film's_density_g/cm³": 5.44}, "charge": "0", "hydrogen_is": "two H on metals", "metals_about_the_vacant_site_in_the_perfect_film": "GaZn3", "atoms_within_4_Å_of_the_defect_or_described_below,_by_their_numbers_in_this_cell,_xyz_in_Å": "the vacant site: -2.03 -0.24 0.63; H 153: 0.00 0.00 0.00; H 154: -2.75 -0.10 0.58; Ga 8: 0.08 1.29 0.86; Zn 52: -3.07 1.42 0.84; Zn 60: -3.39 -0.77 -0.87; Zn 45: 1.87 1.35 -1.23; O 115: 0.34 1.36 -2.28; O 124: 0.89 0.75 2.46; Zn 32: -1.98 -2.21 2.57; O 118: -1.36 2.44 0.67; O 88: -1.44 -0.53 3.34; O 129: -3.90 -2.14 2.28; In 5: -0.43 -0.48 -2.82; O 145: -3.34 -2.70 -0.62; O 111: -5.25 -0.56 -0.87; O 70: -2.45 -0.17 -2.39; O 94: 0.01 -2.29 -1.92; O 130: 1.15 2.79 0.18; O 84: -5.36 0.41 2.17; O 73: 2.98 0.77 0.35; O 99: -1.03 -3.14 1.18; O 91: -3.07 2.09 2.86; Zn 69: -1.28 -3.13 -0.76; Zn 35: 0.85 -3.01 1.21; Ga 21: -6.20 0.02 0.57; O 81: -4.04 3.12 0.83; Ga 24: -2.55 0.80 3.98; Ga 12: -4.25 -3.30 0.89; O 143: 2.71 -0.81 -2.16; Zn 37: 3.39 -1.13 -0.33; Ga 22: -4.98 -1.03 3.30; Ga 13: 2.78 0.80 2.20; Ga 14: 0.39 -0.58 3.67; O 123: 2.58 -2.67 0.54; Zn 46: -0.52 3.72 -0.64; Zn 58: -5.06 2.36 2.45", "atoms": [{"line": "O 1s of atom 130", "is": "the most changed O within 4 Å", "neighbours_(and_how_many_O_each_metal_has)": "Ga at 1.84 Å (4 O), Ga at 1.96 Å (3 O), Zn at 2.08 Å (4 O), Zn at 2.14 Å (5 O)", "from_the_defect_Å": 3.02, "in_the_perfect_film": "Ga at 1.80 Å (4 O), Zn at 1.95 Å (4 O), Zn at 1.96 Å (4 O)", "moved_from_there_Å": 0.68, "initial-state_shift_in_r²SCAN_eV": 0.59, "of_which_the_change_from_the_perfect_film_eV": 0.86, "shift_with_the_hole_eV": {"r²SCAN": 0.64, "LAK": 0.65, "HSE06": 0.67}}, {"line": "Ga 2p of atom 8", "is": "the nearest metal to an H on metal", "neighbours": "O at 1.85, 1.88 and 1.96 Å; H at 1.55 Å; nearest metal Zn at 2.75 Å", "from_the_defect_Å": 1.55, "in_the_perfect_film": "O at 1.84, 1.85, 1.87 and 1.91 Å; nearest metal Zn at 2.86 Å", "moved_from_there_Å": 0.83, "initial-state_shift_in_r²SCAN_eV": 0.65, "of_which_the_change_from_the_perfect_film_eV": 0.34, "shift_with_the_hole_eV": {"r²SCAN": 0.51, "LAK": 0.55, "HSE06": 0.52}}, {"line": "Zn 2p of atom 52", "is": "the nearest metal to an H on metal", "neighbours": "O at 1.96, 2.00 and 2.12 Å; H at 1.57 Å; nearest metal Zn at 2.73 Å", "from_the_defect_Å": 1.57, "in_the_perfect_film": "O at 1.96, 1.99, 2.09, 2.24 and 2.35 Å; nearest metal Zn at 2.76 Å", "moved_from_there_Å": 0.22, "initial-state_shift_in_r²SCAN_eV": 1.14, "of_which_the_change_from_the_perfect_film_eV": 0.75, "shift_with_the_hole_eV": {"r²SCAN": 0.76, "LAK": 0.76, "HSE06": 0.76}}], "other_atoms_within_4_Å": {"columns": "the atom (and its neighbours), its distance from the defect in Å, its initial-state shift in r²SCAN, and the change in that from the perfect film, in eV", "rows": ["Zn 60 (3 O and 1 H, was 4 O) 1.72 -0.07 0.15", "Zn 45 (5 O, was 4 O) 2.62 0.14 0.01", "O 115 (In2Zn, was InGaZn) 2.67 -0.46 -0.68", "O 124 (Ga3) 2.73 0.62 -0.14", "Zn 32 (4 O) 2.76 0.12 0.38", "O 118 (InGaZn2) 2.76 0.47 0.39", "O 88 (Ga2Zn) 2.79 0.50 0.20", "O 129 (Ga2Zn) 2.89 0.26 0.25", "In 5 (5 O) 2.89 -0.30 -0.51", "O 145 (GaZn3) 2.92 0.11 -0.03", "O 111 (GaZn2, was GaZn3) 2.93 -0.91 -0.75", "O 70 (In2Zn) 2.99 -0.55 -0.34", "O 94 (InZn2) 2.99 -0.70 -0.26", "O 84 (Ga2Zn) 3.09 0.08 0.35", "O 73 (GaZn3) 3.10 0.16 0.08", "O 99 (Zn4, was Zn3) 3.11 -0.22 0.10", "O 91 (InGaZn2) 3.17 0.14 0.19", "Zn 69 (4 O) 3.30 -0.29 -0.20", "Zn 35 (4 O) 3.36 0.45 0.08", "Ga 21 (4 O) 3.45 -0.55 -0.29", "O 81 (In2Zn2) 3.48 0.04 0.11", "Ga 24 (4 O) 3.52 0.26 0.10", "Ga 12 (4 O) 3.54 0.01 0.05", "O 143 (GaZn3, was GaZn2) 3.56 -0.14 0.02", "Zn 37 (4 O) 3.59 -0.28 -0.11", "Ga 22 (4 O, was 5 O) 3.63 0.23 0.24", "Ga 13 (4 O) 3.64 -0.09 0.05", "Ga 14 (4 O) 3.73 0.50 -0.09", "O 123 (GaZn2, was GaZn3) 3.75 -0.33 -0.39", "Zn 46 (4 O) 3.81 0.33 0.53", "Zn 58 (4 O) 3.86 -0.03 0.03"]}, "initial-state_shifts_in_r²SCAN_of_the_cell's_83_O": {"mean_change_from_the_perfect_film_of_the_17_within_4_Å_eV": 0.0, "greatest_eV": {"here": 0.86, "at_the_same_sites_in_the_perfect_film": 1.12}, "number_over_+0.8_eV": {"here": 2, "at_the_same_sites_in_the_perfect_film": 1}}, "mean_seconds_for_one_hole_on_16_vCPUs,_with_the_last_two_starting_from_r²SCAN's_orbitals": {"the start in PBEsol": 203, "r²SCAN": 297, "LAK": 365, "HSE06": 2153}, "run_times": ["r²SCAN ground state, with core levels and field gradients, in VASP, 2 runs (154 to 155 atoms): 355 to 520 s each on 16 vCPUs (AMD EPYC, Intel Xeon).", "single points with a core hole in r²SCAN, then LAK, then HSE06, in VASP, 3 runs (155 atoms): 2,925 to 3,173 s each on 16 vCPUs (AMD EPYC, Intel Xeon).", "LAK ground state, with core levels and field gradients, in VASP (155 atoms): 443 s on 16 vCPUs (AMD EPYC).", "HSE06 ground state, with core levels and field gradients, in VASP (155 atoms): 2,884 s on 16 vCPUs (Intel Xeon)."]}